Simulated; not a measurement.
{"formula": "Sr2AuF6", "space_group": "Cmce", "property": "lattice thermal conductivity", "of": {"temperature_K": 300}, "method": {"name": "the phonons' Boltzmann equation with three-phonon, four-phonon and isotope scattering but none by spins, and wave-like tunnelling between branches, on forces from r²SCAN", "program": "The DFT code, phono3py 4.13 and FourPhonon 1.3, with our own scripts for the force constants", "known_error": "In our test of r²SCAN near 300 K on 44 crystals that are bonded in three dimensions, it lay typically 13% above single crystals' measured values and 50% above polycrystals', and one in ten was off by a factor of 2. None of those was a metal or a magnet, or held hydrogen."}, "notes": ["The crystal is taken as perfectly ordered, and any mixing of its elements on one kind of site, as in a solid solution, would usually lower the conductivity, and greatly if their masses differ widely.", "The conductivity is a mean over directions, for the perfect lattice as it is at 0 K, whether or not that survives to this temperature.", "The force constants were fitted to the forces in 78 randomly displaced supercells, with Born charges found by perturbation theory with PBEsol+U, on the crystal as relaxed in that, with a U of 2.5 eV on Au.", "The forces are those of the antiferromagnetic state that was calculated, at 0 K. Heat that the spins carry is left out, and so is their scattering of phonons. That scattering would lower the lattice's part, above all where the spins are disordered. In our test at 300 K, MnF₂, MnO and MnTe, and NiO and Fe₂O₃ with a U, came out at 0.7 to 1.4 times their measured conductivities, but Cr₂O₃ at 3.4 times.", "The strongest bonds set the cubic forces' share, which says little of a loosely held atom.", "The carriers' medians are weighted by the heat that each mode carries, and that of the free path needn't be the product of the other two. These medians follow whichever modes still carry the heat, so more scattering can raise them.", "Branches are counted from the lowest at each wavevector.", "The phonons' mesh has 486 wavevectors, and a listed mode's share of the heat is that of all its equivalent wavevectors together. The modes nearest Γ also stand for the longer waves that the mesh misses, so their shares, and those of the lowest frequencies, depend on the mesh.", "Tunnelling between branches is in the conductivity, and is left out of the shares of the heat and of the medians.", "An element's sites are numbered in the order in which the structure lists them.", "The heat capacity and the diffusivity too are the vibrations' alone.", "Wavevectors q are in the reciprocal axes of the conventional cell.", "The values leave out spin–orbit coupling.", "The remaining notes are on the crystal's structure and ground state.", "With spin–orbit coupling a gap in r²SCAN is usually too narrow, so it needn't be nearer the real one than the gap without.", "r²SCAN can choose the wrong magnetic order, or give one to a crystal that really has none."], "caution": "The crystal's structure or ground state is in some doubt; see the notes after the results.", "values": {"conductivity_W_per_m_K": 3.1, "conductivity_by_axis_W_per_m_K": {"a": 2.8, "b": 3.3, "c": 3.3}, "isotopically_pure_conductivity_W_per_m_K": 3.1, "conductivity_in_100_nm_grains_W_per_m_K": 2.2, "conductivity_by_axis_within_one_100_nm_grain_W_per_m_K": {"a": 1.8, "b": 2.5, "c": 2.4}, "frequency_below_which_heat_is_carried_in_100_nm_grains_cm-1": {"50%": 52, "90%": 201}, "percent_of_heat_by_the_lowest_three_branches_in_100_nm_grains": 61, "lattice_thermal_diffusivity_mm2_per_s": 1.3, "isochoric_heat_capacity_MJ_per_m3_K": 2.34, "heat_carriers": {"median_free_path_nm": 36, "median_speed_km_per_s": 2.1, "median_lifetime_ps": 17, "percent_of_heat_capacity_that_carries_half_the_heat": 0.71}, "frequency_below_which_heat_is_carried_cm-1": {"50%": 39, "90%": 140}, "percent_of_heat_by_frequency_cm-1": {"0 to 25": 25, "25 to 50": 38, "50 to 75": 14, "75 to 100": 4, "100 to 125": 6, "125 to 150": 3, "150 to 175": 1, "175 to 200": 1, "200 to 225": 2, "225 to 250": 1, "over 250": 4}, "percent_of_heat_by_branch": {"1": 30, "2": 23, "3": 19, "4": 2, "5": 1, "6": 1, "7 to 54": 22}, "modes_that_carry_the_most_heat": [{"branch": 3, "at": "q = (0, 0, 1/9)", "equivalent_wavevectors": 2, "frequency_cm-1": 26, "speed_km_per_s": 3.9, "lifetime_ps": 50, "percent_of_heat": 3.0}, {"branch": 1, "at": "q = (1/3, 0, 1/9)", "equivalent_wavevectors": 4, "frequency_cm-1": 20, "speed_km_per_s": 2.2, "lifetime_ps": 90, "percent_of_heat": 2.8}, {"branch": 1, "at": "q = (1/3, 1/9, 0)", "equivalent_wavevectors": 4, "frequency_cm-1": 20, "speed_km_per_s": 2.1, "lifetime_ps": 87, "percent_of_heat": 2.7}, {"branch": 3, "at": "q = (0, 1/9, 0)", "equivalent_wavevectors": 2, "frequency_cm-1": 26, "speed_km_per_s": 3.9, "lifetime_ps": 45, "percent_of_heat": 2.6}, {"branch": 1, "at": "q = (0, 1/9, 1/9)", "equivalent_wavevectors": 4, "frequency_cm-1": 18, "speed_km_per_s": 2.0, "lifetime_ps": 96, "percent_of_heat": 2.5}, {"branch": 1, "at": "q = (1/3, 1/9, 1/9)", "equivalent_wavevectors": 8, "frequency_cm-1": 23, "speed_km_per_s": 2.1, "lifetime_ps": 48, "percent_of_heat": 2.4}, {"branch": 2, "at": "q = (1/3, 1/9, 1/9)", "equivalent_wavevectors": 8, "frequency_cm-1": 25, "speed_km_per_s": 2.1, "lifetime_ps": 44, "percent_of_heat": 2.3}, {"branch": 3, "at": "q = (1/3, 0, 0)", "equivalent_wavevectors": 2, "frequency_cm-1": 30, "speed_km_per_s": 4.5, "lifetime_ps": 27, "percent_of_heat": 2.2}], "heat_capacity_weighted_anharmonic_linewidth_percent_of_frequency": 3.7, "cubic_forces_at_classical_thermal_displacements_percent_of_harmonic": 25, "four_phonon_percent_of_heat_carrying_phonons_scattering": 12, "tunnelling_percent_of_conductivity": 11}, "structure": {"cell": {"a": 17.126, "b": 5.802, "c": 5.798}, "sites": [["Sr", "8d", 0.3337, 0, 0], ["Au", "4a", 0, 0, 0], ["F", "8e", 0.25, 0.2428, 0.25], ["F", "16g", 0.0887, 0.1785, 0.821]], "relaxed_in": "r²SCAN", "starting_structure": "a guess, made by putting other elements into another crystal's structure, and relaxing or resizing it with learned potentials"}, "ground_state": {"method": "r²SCAN", "program": "dft", "energy_above_hull_meV_per_atom": 40, "magnetic_order": "antiferromagnetic", "kind_of_order_is_decided_in_this_method": false}, "notes_on_the_results": {"notes": ["The conductivity would be 13% higher without four-phonon scattering, and unchanged in the relaxation-time approximation.", "Our own correction for the longest sound waves, which phono3py's mesh samples poorly, gives 13% of the conductivity.", "The grains' walls are taken to scatter every phonon. The conductivity in grains includes 0.35 W/(m K) of tunnelling, which was calculated again with the walls' scattering added to the modes' widths. The values by axis within one grain include tunnelling.", "Tunnelling isn't calculated again for the mean values without four-phonon scattering and with one isotope of each element, but is held at 0.35 W/(m K).", "By the fitted force constants, the lowest optical mode at Γ is 72 cm⁻¹, moving the atoms mostly along b, with 83% of its kinetic energy on Au and 12% on F (12% on F2); and the lowest mode of the waves that double the cell, at the zone-boundary point q = (1, 0, 0), is 43 cm⁻¹, moving the atoms mostly along b, with 68% of its kinetic energy on Au, 21% on F (20% on F2) and 11% on Sr. A mode can be low because its atoms are heavy, so these shares needn't show which atom is held most loosely.", "A separate calculation of its harmonic spectrum, by frozen waves, found no imaginary mode at its own wavevectors.", "The remaining notes are on the crystal's structure and ground state.", "The magnetic order is undecided, since the lowest states are too close to rank with confidence.", "Without a U, the gap in r²SCAN of a compound with moments on an open d shell can be several times too narrow."]}, "run_times": {"this_property": ["Drawing of randomly displaced supercells: 2 s on 4 vCPUs (Intel Xeon).", "r²SCAN single point, 82 runs (spin-polarised): from 9 s (54 atoms, 6 k-points) to 2.3 min (90 atoms, 12 k-points) on 16 vCPUs, summing to 63 min.", "PBEsol+U single point, 4 runs (18 atoms, spin-polarised): from 12 s (24 k-points, light settings) to 37 s (36 k-points) on 4 vCPUs (Intel Xeon), summing to 88 s.", "PBEsol+U single point (18 atoms, 160 k-points, spin-polarised): 20 s on 16 vCPUs (Intel Xeon).", "PBEsol+U search for the lowest filling of the orbitals, 2 runs (18 atoms, 15 k-points, spin-polarised, light settings): 17 to 21 s each on 4 vCPUs (Intel Xeon).", "PBEsol+U relaxation (18 atoms, 36 k-points, spin-polarised, 5 steps): 16 s on 16 vCPUs (Intel Xeon).", "PBEsol+U single point with band energies, 2 runs (18 atoms, 160 k-points, spin-polarised): 26 s (bands at 93 k-points) and 32 s (bands at 59 k-points) on 16 vCPUs.", "PBEsol+U DFPT permittivity and Born charges with their ground state (18 atoms, 75 k-points, further k-points of its own for the field's response, spin-polarised): 94 s on 16 vCPUs (Intel Xeon).", "phono3py and FourPhonon, phonon Boltzmann transport with three-phonon scattering and randomly sampled four-phonon processes, after a fit of force constants to given forces (18 atoms, 486 three-phonon q-points): 6.6 min on 16 vCPUs (Intel Xeon).", "Together these used 20 vCPU-hours."]}}